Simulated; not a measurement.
{"formula": "Bi4V2O11", "space_group": "P-1", "property": "point defect", "of": {"defect": "Ni on V's site"}, "method": {"name": "r²SCAN supercell at one k-point, searched from several starting structures in PBEsol, relaxed in VASP, given its energies by single points in our DFT code, corrected for its size, and set against HSE06's band edges", "program": "VASP 6.6.1 for the supercells' structures, with our DFT code for their energies, our DFT code for the band edges and the permittivity, our DFT code for the search for higher spins, and pydefect 0.10.1 for the correction", "known_error": "Twenty-nine levels of Ti to Cu, nearly all in tetrahedral semiconductors, were 0.2 eV from measured ones on average, but both in gaps of over 3.5 eV were 0.8 too high; formation energies were 0.5 eV off for Schottky and Frenkel pairs, nearly all in halides, and a like calculation of neutral oxygen vacancies was 0.8 eV off. All those tests but the oxygen vacancies' had VASP's energies for the supercells, and not our DFT code's. For those energies the cells weren't relaxed again in our DFT code, which would usually change the energies only slightly. A capture's relaxation and emission peak are more sensitive to that."}, "notes": ["Charges from +3 to −3 were calculated, in a supercell of 68 atoms whose images lie 10.1 Å apart. There, at one mean-value k-point, away from Γ, VASP relaxed 38 defect structures with PBEsol, and then, with r²SCAN, the best at each charge that the defect held. A relaxation stops, often at its first step in the second functional, once it is predicted to gain under 4 meV more in the first or 8 meV in the second, and that gain is counted. One that runs out of steps may have up to 50 meV left. The size correction (after Kumagai and Oba) uses a static permittivity of 26 to 53 by axis.", "Where Ni has a partly filled d or f shell, its levels are less sure, since r²SCAN misplaces such a shell."], "caution": "Some of these results are doubtful; see the notes after them.", "values": {"host_band_gap_eV": 3.3, "stable_charges": null, "transition_levels": [{"charges": "+3/+2", "above_valence_band_eV": null, "below_conduction_band_eV": null}, {"charges": "+2/0", "above_valence_band_eV": 0.85, "below_conduction_band_eV": 2.45}, {"charges": "0/-2", "above_valence_band_eV": 1.35, "below_conduction_band_eV": 1.95}, {"charges": "-2/-3", "above_valence_band_eV": 1.83, "below_conduction_band_eV": 1.47}], "formation_energy_with_fermi_level_at_valence_band_top_eV": {"+3": -0.02, "+2": 0.65, "0": 2.35, "-1": 4.1, "-2": 5.05, "-3": 6.89}, "formation_energy_with_fermi_level_in_mid_gap_eV": 1.75, "growth_for_these_energies": {"favours_the_defect": "most", "chemical_potentials_from_elements_at_0_K_eV": {"Ni": -1.22, "V": -6.7}, "in_equilibrium_with": ["O₂ gas at 1000 K and 1 bar", "solid BiVO₄ from the Materials Project", "solid Bi₂₄V₂O₄₁ from the Materials Project", "solid BiNiVO₅ (structure by analogy)"]}, "unpaired_electrons": {"+3": 2, "+2": 1, "0": 1, "-2": 3, "-3": 2}, "capture_of_a_carrier": {"charge_before": -3, "captures": "hole", "zero_phonon_line_eV": 1.83, "relaxation_energy_eV": 0.77, "mean_phonon_energy_meV": 55, "huang_rhys_factor": null, "classical_barrier_to_nonradiative_capture_eV": 0.37, "emission_peak_if_radiative_eV": 1.07, "emission_width_at_300_K_eV": 0.54}}, "structure": {"cell": {"a": 5.675, "b": 5.665, "c": 8.167, "alpha": 72.41, "beta": 86.84, "gamma": 85.68}, "sites": [["Bi", "2i", 0.2508, 0.4685, 0.6642], ["Bi", "2i", 0.2617, 0.085, 0.346], ["V", "2i", 0.2283, 0.7528, 0.0264], ["O", "1a", 0, 0, 0], ["O", "2i", 0.0168, 0.7629, 0.4939], ["O", "2i", 0.1142, 0.4876, 0.1516], ["O", "2i", 0.3386, 0.7291, 0.8324], ["O", "2i", 0.4376, 0.8053, 0.1438], ["O", "2i", 0.4877, 0.2574, 0.4879]], "relaxed_in": "r²SCAN", "starting_structure": "a calculated one from the Alexandria database"}, "ground_state": {"method": "r²SCAN", "program": "our DFT code", "energy_above_hull_meV_per_atom": 11, "magnetic_order": "none"}, "notes_on_the_results": {"notes": ["Aligned by the mean electrostatic potential, HSE06's valence-band top lies 0.46 eV below r²SCAN's, and its conduction-band bottom 0.39 eV above r²SCAN's, whose gap is 2.45 eV with the supercell's settings. These values leave out spin–orbit coupling, which narrows the ground state's gap by 0.08 eV. Unless it is said below, a deep level stays put while those edges move, so its depth changes by that edge's shift.", "The formation energies and levels are from single points in our DFT code with r²SCAN, at the same k-point, on the structures that VASP relaxed: the perfect cell's and the defect's at charges of +3, +2, +1, 0, −1, −2 and −3. The elements' energies are our DFT code's too, as the chemical potentials are. The structures, the spins, the orbitals that decide which states count and the relaxation that follows a capture are VASP's. So are r²SCAN's own gap and band edges above, and the energy by which the perfect crystal traps a carrier, which therefore compares only roughly with the energies here.", "The level (+2/0) takes more than one electron at once, but the energy at a charge of +1 isn't settled, so a negative U isn't shown. The level (0/−2) takes more than one electron at once (negative U), and there the charge −1 lies 0.40 eV higher.", "At a charge of −3, with two unpaired electrons and 85% of the atoms' spin on one Ni, it has 4 O at 1.89 to 1.99 Å, where V had 4 O at 1.66 to 1.81 Å. At a charge of −2, with three unpaired electrons and 67% of the atoms' spin on one Ni, it has 4 O at 1.82 to 1.91 Å, where V had 4 O at 1.66 to 1.81 Å. At a charge of 0, with one unpaired electron and 78% of the atoms' spin on one Ni, it has 5 O at 1.82 to 1.96 Å, where V had 4 O at 1.66 to 1.81 Å, and lies 0.6 Å off the site, and one O atom has moved 1.0 Å off its site, and two O have formed a bond of 1.44 Å. At a charge of +2, with one unpaired electron and 75% of the atoms' spin on one Ni, it has 5 O at 1.80 to 1.98 Å, where V had 4 O at 1.66 to 1.81 Å, and lies 0.7 Å off the site, and 3 O atoms have moved 0.6 to 0.8 Å off their sites, and two O have formed a bond of 1.43 Å. At a charge of +3, with two unpaired electrons and 48% of the atoms' spin on one Ni, it has 5 O at 1.76 to 1.96 Å, where V had 4 O at 1.66 to 1.81 Å, and lies 0.8 Å off the site, and 4 O atoms have moved 0.6 to 0.8 Å off their sites, and two O have formed a bond of 1.34 Å.", "Where a closed shell's last filled and first empty orbitals lay close in energy and were at least partly localised, our DFT code relaxed it in r²SCAN both without spin and as a triplet. For the charge of +3, where they lay 0.10 eV apart, the triplet was then relaxed in VASP too, and there it lies 0.58 eV lower than the closed shell, and so takes its place. No state with opposed spins and no net moment was sought.", "At a charge of −3 the defect can capture a hole from the valence-band top, which frees 1.83 eV. The atoms then move, by 5.6 amu^½ Å in mass-weighted distance, and give 0.77 eV to phonons, so the emission peaks at 1.07 eV. Of that relaxation, 0.22 eV is the correction for the cell's size, mostly for the ions' polarisation beyond it. The motion and its forces are only those within the cell. By the forces that set off that motion, the phonons' mean energy is 55 meV, and so the Huang–Rhys factor is 14. That makes the band 0.48 eV wide at half its height in the cold, and 0.54 eV at 300 K. The two states' parabolas cross 0.37 eV up, which is the classical barrier to capture without light. Any error in HSE06's gap passes into these energies. Stiff modes rule the phonons' mean energy, and far softer ones the atoms' motion, so that Huang–Rhys factor can't be trusted. This isn't the light of a transition within Ni's own d or f shells, which wasn't calculated. The hole is taken from its band's edge, though by this method it first traps itself in this crystal, by 0.36 eV, which would lower the zero-phonon line by as much. In our tests in GaN, this method's emission peaks were 0.15 to 0.9 eV too low.", "This method gives each carrier all of its band edge's move from r²SCAN to HSE06, or none of it, though a carrier may really take a part. Carriers that several atoms near the defect share are given none, which may leave the calculated state too low at a charge of +3 and −1. Carriers in a wide orbital are given all of it, which raises the calculated state by 0.5 eV at a charge of +1, and may be too much. So the energy at a charge of +1 turns on that, and isn't settled. That leaves the list of stable charges and the level (+3/+2) unsettled.", "These numbers aren't settled, and are only for information. The charges that came out stable are +3, +2, 0, −2 and −3. With the Fermi level at the valence-band top, the formation energy came out at 2.04 eV at a charge of +1. Counted from the valence-band top, the runs put the level (+3/+2) at 0.67 eV.", "O₂ is taken as no richer than at 1000 K and 1 bar, and all else is at 0 K. With the Fermi level less than 0.01 eV above the valence-band top, or less than 1.01 eV below the conduction-band bottom, its energy is below zero, so it would form until it had pushed the Fermi level back.", "No charge more positive than +3 was calculated, though it may reach one, so a level may be missing, and the formation energy too high. Only the nearest neighbours are listed, so longer bonds may be left out. In such a compound of Bi and V, HSE06's gap may be too wide as well as too narrow, and the levels' depths err with it. The edges' error also passes into the formation energies of charged states, and of those with a shallow or localised carrier.", "The remaining notes are on the crystal's structure and ground state.", "Such an estimate is often off by about 10 meV per atom. The estimate rests on a structure that a learned potential relaxed, and DFT didn't.", "Another structure of this formula, one from the Materials Project in space group P2_1/c, lies 5 meV per atom below the crystal.", "Without spin–orbit coupling, a wide gap in r²SCAN of an oxide of Bi is typically within about 10% of the measured edge of absorption."]}, "run_times": {"this_property": ["Our DFT code, r²SCAN single point (17 atoms, 48 k-points): 12 s on 4 vCPUs (AMD EPYC).", "Our DFT code, HSE06 single point with band energies (17 atoms, 48 k-points, bands at 2 k-points): 2.3 min on 16 vCPUs (AMD EPYC).", "Our DFT code, r²SCAN single point with band energies (17 atoms, 80 k-points, bands at 4 k-points): 10 s on 16 vCPUs (AMD EPYC).", "Our DFT code, r²SCAN DFPT Γ-point phonons, permittivity and Born charges with their ground state (17 atoms, 72 k-points, further k-points of its own for the field's response): 67 s on 16 vCPUs (AMD EPYC).", "Our DFT code, r²SCAN DFPT Γ-point phonons with their ground state (17 atoms, 280 k-points): 4.5 min on 16 vCPUs (AMD EPYC).", "pydefect, finite-size charge corrections, 46 runs: 2 to 6 s each on 4 vCPUs, summing to 1.9 min.", "Our DFT code, r²SCAN relaxation of a supercell's atoms, to compare its spins, 2 runs (68 atoms, 1 k-point): 7.2 min (7 steps) and 20 min (spin-polarised, 9 steps) on 4 vCPUs (Intel Xeon).", "Our DFT code, r²SCAN single point, 8 runs (68 atoms, 1 k-point): from 34 s to 2.2 min (spin-polarised, charged cell) on 4 vCPUs (Intel Xeon), summing to 12 min.", "Its runs, timed or not, include those on the perfect crystal, and any on an element, but not those behind its hull of competing phases."]}}